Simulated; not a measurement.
{"formula": "Zn5Te4S", "space_group": "Imm2", "property": "point defect", "of": {"defect": "interstitial H"}, "method": {"name": "DD-RSH-CAM supercell at one k-point, with the atoms held where r²SCAN+rVV10 left them after a search in PBEsol, and corrected for its size", "program": "VASP 6.6.1, with our DFT code for the band gap and the permittivities, and pydefect 0.10.1 for the correction", "known_error": "Hydrogen's levels were 0.13 eV from measured ones on average in eight semiconductors."}, "notes": ["Charges from +1 to −1 were calculated, in a supercell of 50 atoms whose images lie 10.3 Å apart. There, at one mean-value k-point, away from Γ, VASP relaxed eleven defect structures with PBEsol, and then, with r²SCAN+rVV10, the best at each charge that the defect held. A relaxation stops, often at its first step in the second functional, once it is predicted to gain under 4 meV more in the first or 8 meV in the second, and that gain is counted. One that runs out of steps may have up to 50 meV left. The size correction (after Kumagai and Oba) uses a static permittivity of 10.1 to 10.5 by axis.", "Only its likeliest places were calculated, so a lower one may have been missed. Only the nearest neighbours are listed, so longer bonds may be left out.", "The remaining notes are on the crystal's structure and ground state.", "The gap in r²SCAN+rVV10 is typically 20 to 30% too narrow, by our tests.", "With spin–orbit coupling a gap in r²SCAN+rVV10 is usually too narrow, so it needn't be nearer the real one than the gap without."], "values": {"host_band_gap_eV": 2.36, "stable_charges": [1, -1], "transition_levels": [{"charges": "+1/-1", "above_valence_band_eV": 1.27, "below_conduction_band_eV": 1.09}]}, "structure": {"cell": {"a": 4.204, "b": 21.059, "c": 5.909}, "sites": [["Zn", "2a", 0, 0, 0], ["Zn", "4d", 0, 0.2007, 0.0522], ["Zn", "4d", 0, 0.4113, 0.0535], ["Te", "4d", 0, 0.0953, 0.2894], ["Te", "4d", 0, 0.3048, 0.2916], ["S", "2b", 0, 0.5, 0.2928]], "relaxed_in": "r²SCAN+rVV10", "starting_structure": "a calculated one, made by putting other elements into a structure from the Materials Project or the Crystallography Open Database and relaxing it with the learned potential PET-OMat"}, "ground_state": {"method": "r²SCAN+rVV10", "program": "our DFT code", "energy_above_hull_meV_per_atom": 30, "magnetic_order": "none"}, "notes_on_the_results": {"notes": ["VASP then ran DD-RSH-CAM on three of the defect's structures and on the perfect cell, with the atoms held. Those are the states that were stable in r²SCAN or might become so, and the hybrid hasn't tested any other charge. The valence-band top is the perfect cell's highest level, moved by r²SCAN's step from its k-point to the true top, and the gap of 2.4 eV is DD-RSH-CAM's by our DFT code. These values leave out spin–orbit coupling, which narrows the ground state's gap by 0.16 eV. DD-RSH-CAM's share of exact exchange falls from 100% at short range to 13% at long range, which is the inverse of the crystal's electronic permittivity, and is half way between at 0.4 Å.", "As the Fermi level rises through the gap, the defect's charge goes from +1 to −1. (+1/−1) lies 1.27 eV above the valence-band top and 1.09 eV below the conduction-band bottom. It takes more than one electron at once (negative U), and there the charge 0 lies 0.65 eV higher.", "Counting from the valence-band top, the study from r²SCAN+rVV10's energies, in HSE06's gap of 2.0 eV, has (+1/−1) at 0.95 eV. That puts (+1/−1) 1.02 eV below HSE06's conduction-band bottom.", "At a charge of +1, it has 1 S at 1.36 Å, and one Zn atom has moved 0.9 Å away from it. At a charge of −1, it has 2 Zn at 1.63 to 1.81 Å."]}, "run_times": {"this_property": ["Our DFT code, r²SCAN DFPT permittivity and Born charges with their ground state (10 atoms, 96 k-points, 432-point k-mesh for the density and further k-points of its own for the field's response): 1.8 min on 16 vCPUs (AMD EPYC).", "Our DFT code, RPA@r²SCAN dielectric matrix at one q-point with its ground state (10 atoms, 9 k-points, 1,091 empty bands, 150 eV screening cutoff): 64 s on 16 vCPUs (AMD EPYC).", "Our DFT code, DD-RSH-CAM single point (10 atoms, 64 k-points): 2.1 min on 16 vCPUs (AMD EPYC).", "Our DFT code, DD-RSH-CAM's screened stand-in single point with band energies (10 atoms, 64 k-points, bands at 1 k-point): 2.7 min on 16 vCPUs (AMD EPYC).", "Our DFT code, r²SCAN single point, 2 runs (10 atoms): 11 s (40 k-points) and 23 s (200 k-points) on 4 vCPUs (AMD EPYC).", "Our DFT code, r²SCAN single point with band energies, 3 runs (10 atoms): from 10 s (40 k-points, bands at 8 k-points) to 23 s (40 k-points, bands at 60 k-points) on 4 vCPUs, summing to 46 s.", "Our DFT code, HSE06 single point with band energies (10 atoms, 48 k-points, bands at 1 k-point): 91 s on 16 vCPUs (AMD EPYC).", "Our DFT code, r²SCAN DFPT Γ-point phonons, permittivity and Born charges with their ground state (10 atoms, 64 k-points, 432-point k-mesh for the density and further k-points of its own for the field's response): 7.2 min on 4 vCPUs (Intel Xeon Platinum 8488C).", "pydefect, finite-size charge corrections, 18 runs: 2 to 3 s each on 4 vCPUs (AMD EPYC), summing to 38 s.", "Its runs, timed or not, include those on the perfect crystal, and the semilocal search for the defect's structures."]}}